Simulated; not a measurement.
{"formula": "Sr3CoMn2O9", "space_group": "C2/m", "property": "plasma frequency and Fermi velocity", "method": {"name": "r²SCAN+U (U = 2.3 eV on Co and 1.7 eV on Mn)", "program": "The DFT code and BoltzTraP2 26.3.1", "known_error": "In our tests on 28 metals, its plasma frequencies missed the measured ones by 13% in the median and were mostly too high, most of all in the magnets Fe and FeSn, at 1.7 and 2.6 times the measured."}, "notes": ["BoltzTraP2 interpolated the bands from 7124 irreducible k-points. The sums over the Fermi surface are at 300 K, without spin–orbit coupling. The plasma frequency is Drude's, unscreened. All electrons are taken to have one mean free path λ, which isn't calculated. Correlations that make electrons heavier are left out.", "These figures depend on the U, and this method can leave a real Mott insulator metallic.", "These are the figures of the magnetic order that is given, and can change much with that order.", "The remaining notes are on the crystal's structure and ground state.", "r²SCAN+U can choose the wrong magnetic order, or give one to a crystal that really has none.", "With a U, an order of the d orbitals can distort a crystal far more than it really does."], "caution": "The crystal's structure or ground state is in some doubt; see the notes after the results.", "structure": {"cell": {"a": 9.447, "b": 5.399, "c": 6.674, "beta": 90.36}, "sites": [["Sr", "2a", 0, 0, 0], ["Sr", "4i", 0.3333, 0, 0.6666], ["Co", "2c", 0, 0, 0.5], ["Mn", "4i", 0.3333, 0, 0.1673], ["O", "2b", 0, 0.5, 0], ["O", "4e", 0.25, 0.25, 0], ["O", "4i", 0.1728, 0, 0.328], ["O", "8j", 0.0839, 0.2533, 0.6712]], "relaxed_in": "r²SCAN+U (U = 2.3 eV on Co and 1.7 eV on Mn)", "starting_structure": "a calculated one from the Alexandria database"}, "values": {"plasma_frequency_eV": 1.72, "rms_fermi_velocity_1e5_m_per_s": 2.32, "resistivity_times_mean_free_path_1e-16_ohm_m2": 41.0, "lowest_plasma_frequency_eV": 1.61, "highest_plasma_frequency_eV": 1.83, "resistivity_times_mean_free_path_along_best_axis_1e-16_ohm_m2": 38.2, "resistivity_times_mean_free_path_along_worst_axis_1e-16_ohm_m2": 44.1, "spin_polarisation_of_current_percent": -100}, "ground_state": {"method": "r²SCAN+U", "program": "dft", "energy_above_hull_meV_per_atom": 49, "magnetic_order": "ferromagnetic", "kind_of_order_is_decided_in_this_method": false}, "notes_on_the_results": {"notes": ["The plasma frequency is 1.83 eV along b, 1.72 along [101] and 1.61 at 18° from [10−1], with a root mean square of 1.72.", "The resistivity times λ is 38.2 × 10⁻¹⁶ Ω m² along b, 41.0 at 16° from the normal to the bc plane and 44.1 at 16° from c, with a harmonic mean of 41.0.", "The mean plasma frequency is 0.02 eV for the majority spin and 1.72 eV for the minority spin, which add in squares. In these sums the two spins have 0.00 and 0.24 states per eV and atom. With one relaxation time, the current's spin polarisation is 100%, in favour of the minority spin.", "The remaining notes are on the crystal's structure and ground state.", "The crystal's structure is within 0.1 Å of space group P-3m1.", "The crystal's relaxation began in space group P-3m1 with 15 atoms in the primitive cell, and didn't keep that symmetry.", "The ground state's Fermi level lies about 0.4 eV below a gap of about 0.6 eV, with 1 hole between them for every 15 atoms.", "The crystal comes out as a metal with its U, which suits insulators: a U favours moments, and an order of charges or orbitals that would open a gap can be missed."]}, "run_times": {"this_property": ["r²SCAN+U single point with band energies, 26 runs (15 atoms, 576 k-points, spin-polarised): from 37 s (bands at 320 k-points) to 61 s (bands at 548 k-points) on 16 vCPUs (AMD EPYC), summing to 21 min.", "BoltzTraP2, band interpolation and Boltzmann transport, 4 runs (15 atoms, 14 bands): from 5 s (134 irreducible k-points) to 38 s (2,414 irreducible k-points) on 4 vCPUs (AMD EPYC), summing to 56 s.", "BoltzTraP2, band interpolation and Boltzmann transport (15 atoms, 14 bands, 7,124 irreducible k-points): 3.5 min on 32 vCPUs (AMD EPYC).", "Together these used 7.5 vCPU-hours."]}}